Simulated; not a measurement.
{"formula": "YNpAs2", "space_group": "P4/mmm", "property": "magnetic ground state among collinear orders", "method": {"name": "r²SCAN", "program": "dft", "known_error": "On compounds of Ce, Yb and the actinides in our tests, it told rightly whether a magnet has a net moment or is an antiferromagnet in 29 of 41, and gave moments to 30 of 43 that have no magnetic order."}, "notes": ["The moments are spins alone, and a site's is that within a sphere whose radius is about 0.4 of its atom's shortest bond.", "The values with spin–orbit coupling rest on a further run, with no atom moved and the spins started along c. All the others leave it out. A small change in an actinide's spin doesn't show that the coupling matters little.", "A partly filled 5f shell has several states in r²SCAN, and a calculation can end in one that is up to 0.1 eV per atom above the lowest, with another gap and another ranking of the magnetic orders. In our tests, r²SCAN's volumes for metals with moments on uranium, plutonium or americium ran from 6% too small to 15% too large.", "The moments on neptunium are the spins alone, without the orbital moment, which opposes the spin and is usually as large or larger. The real moments on neptunium, and their order, may be quite different, and in many such metals they vanish.", "The fillings of the 5f orbitals in these states weren't compared, so some of the difference between them may not be a coupling of the spins.", "DFT can miss strong correlation in the 5f bands of neptunium, so the real states at the Fermi level may be quite different.", "r²SCAN can give a metal moments that are too large, or that the real one lacks, and can choose the wrong order."], "caution": "Some of these results are doubtful; see the notes after them.", "structure": {"cell": {"a": 4.167, "c": 5.888}, "sites": [["Y", "1a", 0, 0, 0], ["Np", "1d", 0.5, 0.5, 0.5], ["As", "1b", 0, 0, 0.5], ["As", "1c", 0.5, 0.5, 0]], "relaxed_in": "r²SCAN", "starting_structure": "a calculated one, made by putting other elements into a structure from the Materials Project or the Crystallography Open Database and relaxing it with the learned potential PET-OMat"}, "values": {"magnetic_order": "antiferromagnetic", "kind_of_order_is_decided_in_this_method": true, "net_moment_μB_per_formula_unit": 0.0, "site_moments_μB": {"Np": [3.62, -3.62]}, "with_spin_orbit": {"sizes_of_spin_moments_μB": {"Np": 3.41}}, "without_it_on_the_same_k_points": {"sizes_of_spin_moments_μB": {"Np": 3.63}}, "list_of_orders_from_another_structure_or_filling": [{"order": "the ground state's order (spins opposed in half of the Np–Np pairs at 4.14 Å and all at 5.86 Å)", "energy_meV_per_magnetic_atom": -282}, {"order": "spins opposed in none of the Np–Np pairs at 4.14 Å and 1/3 at 5.86 Å", "energy_meV_per_magnetic_atom": -164}, {"order": "spins opposed in half of the Np–Np pairs at 4.14 Å and 2/3 at 5.86 Å", "energy_meV_per_magnetic_atom": -112}, {"order": "parallel spins", "energy_meV_per_magnetic_atom": 0}, {"order": "spins opposed in all of the Np–Np pairs at 4.14 Å and none at 5.86 Å", "energy_meV_per_magnetic_atom": 126}]}, "ground_state": {"method": "r²SCAN", "program": "dft", "energy_above_hull_meV_per_atom": 15}, "notes_on_the_results": {"notes": ["By their coarse meshes of k-points, the list's energies can be several meV off.", "The runs in the list of orders had another structure, spin state or filling of the orbitals than the ground state, so their energies don't measure the coupling of its spins.", "Spins are opposed in half of the Np–Np pairs at 4.17 Å and in all at 5.89 Å. The spins form alternating (101) layers, 3.4 Å apart.", "This is the lowest state found from six collinear starts. The list's distances and energies, per Np, are from rougher runs with fewer k-points, on the structure to which parallel spins first relaxed. With the two compared states relaxed and with the full k-points, this state lies 137 meV per Np below parallel spins. The list leaves out further states, from +232 up.", "Parallel spins gain 151 meV per Np by a distortion that changes the crystal's symmetry, to which an opposed order led, and the comparison allows for that. Much of that gain may come from another filling of the f orbitals, and not from the atoms' moves.", "In its magnetic order, a distortion strains the crystal by up to 0.5%, which is averaged out in the structure that is given.", "Spin–orbit coupling takes the ground state's density of states at the Fermi level from 0.17 to 0.34 per eV per atom."]}}